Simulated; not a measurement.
{"title": "On HfF₄(100), one Hf atom takes 4 NMe₂ in exchange for the surface's halide", "sort": "ligand exchange", "process": "A model of a step in thermal atomic layer etching. Materials and reagents are varied systematically, so this pair needn't be a known or workable etch.", "surface": "HfF₄(100). The reacting atom is one of the top Hf atoms, chosen for its low coordination. It starts with 6 F as neighbours, of which 1 F is terminal.", "notation": "Each energy is that of its equation's right side less the left, so it's negative where energy is released. What isn't in square brackets is a gas. NMe₂ is dimethylamide.", "series": [{"series": "On fluorides and fluorinated surfaces, a metal atom takes 4 NMe₂ in exchange for the surface's halide", "what_changes": "the surface", "here": "HfF₄(100)"}, {"series": "On surfaces of HfF₄, a metal atom takes 4 NMe₂ in exchange for the surface's halide", "what_changes": "the face or the site", "here": "HfF₄(100)"}, {"series": "On HfF₄(100), one Hf atom takes 4 of an anionic ligand in exchange for the surface's halide", "what_changes": "the ligand", "here": "NMe₂"}, {"series": "On HfF₄(100), one Hf atom takes one NMe₂ after another", "what_changes": "their number", "here": 4}, {"series": "On fluorides and fluorinated surfaces, a metal atom takes as many NMe₂ as its valence", "what_changes": "the surface", "here": "HfF₄(100)"}], "method": {"slab": "The slab was cut from the crystal, at r²SCAN+rVV10's lattice, as a stoichiometric and nonpolar one whose ending the learned potential PET-MAD chose. Both its sides were relaxed in r²SCAN+rVV10 before its lowest atoms were held. For this record DFT relaxed all but the 54 held atoms of the slab's 160 (Hf₃₂F₁₂₈), in a periodic cell of 12.51 by 12.51 Å at 104° (1.52 nm²) that is 32.5 Å high.", "dft": "Plane-wave PAW DFT in our DFT code, with a cutoff of 570 eV (around which the plane waves fade out), the Γ point alone, Gaussian smearing of 0.02 eV and a dipole correction. Each gas is one molecule in a box, at the same cutoff. Structures were converged on r²SCAN+rVV10's own forces, to 0.03 eV/Å unless a doubt says otherwise, by our optimiser, in which a learned potential only chooses the next point. Each energy is then a single point with a search for lower electronic states, magnetic ones included. The values in HSE06-D3(BJ), rev-vdW-DF2, RPBE and ωB97M-V are such single points on r²SCAN+rVV10's structures, and not those methods' own minima or saddles. RPBE has no dispersion term, so can put a state that dispersion binds, as it does a large adsorbed molecule, far too high.", "search": "Each changed surface was searched with the potential PET-MAD-S 1.6, learned from r²SCAN without spin, with D3(BJ) added, in 432 to 480 relaxations from random starts, short hot dynamics, ligands placed anew and hops of anions. Only forms in which every ligand is whole and bonded to the reacting atom, and no other metal atom has moved by over 1.6 Å, were counted. Those counts include a deeper search, from new starts and with more moves of anions, for the surface with 3 NMe₂ on its Hf atom and 3 F fewer, the surface with 4 NMe₂ on its Hf atom and 4 F fewer and the surface without its Hf atom and 4 F. The vacancy was also searched without the limit on moves, which gained 0.1 eV at most. More starts were then made from these states' forms and their relatives' (with other ligands, or more or fewer, on this slab or a like one), and most were first relaxed and ranked with a second learned potential. Such a start led DFT to the given form of [the surface with 3 NMe₂ on its Hf atom and 3 F fewer]. This record's counts and times leave out that ranking, and the starts that weren't kept. Molecules' shapes and spins were searched with the learned potential OrbMol-v2. DFT relaxed the lowest one or few of each, and its own lowest is given. A lower form may exist.", "crystal": "The bulk crystal is HfF₄ in the space group C2/c, relaxed in r²SCAN+rVV10, with a 3×3×4 mesh of k-points."}, "known_errors": ["This sort missed our check against the temperatures at which chlorosilanes and TiCl₄ begin to etch fluoride powders, which tests only an order. Over 17 cases, the energy of an atom's whole removal from one flat face in r²SCAN+rVV10 put 28 of 38 like pairs (74%) in the measured order, where the mark was 75% and chance gives 50%. Those cases rest on seven slabs, and no other ligand or sort of surface was tested.", "A search with twice the effort and another seed led DFT to a form of one of the changed surfaces over 0.1 eV lower in 11 of 46 repeated cases (by up to 1.33 eV). Those repeats were made without any deeper search. On halides, slabs with 1.5 to 2.1 times the atoms changed 12 cases' energies by 0.076 eV on average (2.1% of their mean size), and by at most 0.22. VASP, on the same structures and where it found the same total moments, changed 26 cases' energies by 0.035 eV on average (1.3% of their mean size), and by at most 0.18. A finer k-mesh changed 24 cases' energies by 0.007 eV on average (0.2% of their mean size), and by at most 0.08.", "With two or more ligands on the atom, one search alone can miss a far lower form. ", "Molecules and crystals passed our check of the changes between like cases, against measured or tabulated enthalpies, which include the vibrations that these energies lack. r²SCAN+rVV10's mean errors, with their shares of the enthalpies' mean size, were 0.17 eV (5%) for 19 sublimations of halides, 0.10 eV (9%) for 13 gaseous dimers and adducts, 0.31 eV (33%) for 9 gas reactions that each exchange two to four F for Cl (half of it from InF₃ alone) and 0.33 eV (35%) for 4 reactions that form gaseous acetylacetonates. In the first two groups its values mostly lie above the enthalpies. On r²SCAN+rVV10's structures the four shares were 4, 8, 50 and 52% in HSE06-D3(BJ); 11, 10, 39 and 46% in rev-vdW-DF2; 43, 42, 41 and 53% in RPBE; 4, 5, 35 and 24% in ωB97M-V.", "Energies are electronic ones, extrapolated to no smearing, with no zero-point, thermal or entropy terms and no spin–orbit coupling. They hold for this slab and coverage, and the slab's size wasn't varied for this case.", "These are differences between minima. No barrier was calculated, nor any decomposition of the ligands, and each gas is the one written molecule, though some would condense or form larger ones."], "values": [{"quantity": "energy to take up the last ligand from its acid", "definition": "[the surface with 3 NMe₂ on its Hf atom and 3 F fewer] + HNMe₂ → [the surface with 4 NMe₂ on its Hf atom and 4 F fewer] + HF", "eV": {"r²SCAN+rVV10": 1.2, "HSE06-D3(BJ)": 1.13, "rev-vdW-DF2": 1.19, "RPBE": 1.87, "ωB97M-V": 1.13}, "agreement": "The 4 methods with dispersion agree on the sign, and span 0.07 eV, or 6% of r²SCAN+rVV10's value. RPBE, without dispersion, has the same sign as r²SCAN+rVV10."}, {"quantity": "energy for the atom to leave with its ligands", "definition": "[the surface with 4 NMe₂ on its Hf atom and 4 F fewer] → [the surface without its Hf atom and 4 F] + Hf(NMe₂)₄", "eV": {"r²SCAN+rVV10": 3.73, "HSE06-D3(BJ)": 3.39, "rev-vdW-DF2": 2.89, "RPBE": -0.2, "ωB97M-V": 3.9}, "agreement": "The 4 methods with dispersion agree on the sign, and span 1.01 eV, or 27% of r²SCAN+rVV10's value. RPBE, without dispersion, has the opposite sign to r²SCAN+rVV10."}, {"quantity": "energy for the atom to leave as its plain halide", "definition": "[the starting surface] → [the surface without its Hf atom and 4 F] + HfF₄", "eV": {"r²SCAN+rVV10": 3.65, "HSE06-D3(BJ)": 3.23, "rev-vdW-DF2": 2.69, "RPBE": 0.81, "ωB97M-V": 3.69}, "agreement": "The 4 methods with dispersion agree on the sign, and span 1.00 eV, or 27% of r²SCAN+rVV10's value. RPBE, without dispersion, has the same sign as r²SCAN+rVV10."}, {"quantity": "energy of the whole removal from this site", "definition": "[the starting surface] + 4 HNMe₂ → [the surface without its Hf atom and 4 F] + Hf(NMe₂)₄ + 4 HF", "eV": {"r²SCAN+rVV10": 8.42, "HSE06-D3(BJ)": 7.73, "rev-vdW-DF2": 7.25, "RPBE": 6.02, "ωB97M-V": 8.4}, "agreement": "The 4 methods with dispersion agree on the sign, and span 1.17 eV, or 14% of r²SCAN+rVV10's value. RPBE, without dispersion, has the same sign as r²SCAN+rVV10."}, {"quantity": "energy of the whole removal from the bulk crystal", "definition": "[one Hf atom's share of the bulk crystal] + 4 HNMe₂ → Hf(NMe₂)₄ + 4 HF", "eV": {"r²SCAN+rVV10": 7.5, "HSE06-D3(BJ)": 6.89, "rev-vdW-DF2": 6.54, "RPBE": 5.7, "ωB97M-V": 7.49}, "agreement": "The 4 methods with dispersion agree on the sign, and span 0.96 eV, or 13% of r²SCAN+rVV10's value. RPBE, without dispersion, has the same sign as r²SCAN+rVV10."}, {"quantity": "energy to take up the last ligand from another reagent", "definition": "[the surface with 3 NMe₂ on its Hf atom and 3 F fewer] + Ga(NMe₂)₃ → [the surface with 4 NMe₂ on its Hf atom and 4 F fewer] + GaF(NMe₂)₂", "eV": {"r²SCAN+rVV10": 0.47, "HSE06-D3(BJ)": 0.45, "rev-vdW-DF2": 0.5, "RPBE": 0.96, "ωB97M-V": 0.43}, "agreement": "The 4 methods with dispersion agree on the sign, and span 0.07 eV, or 15% of r²SCAN+rVV10's value. RPBE, without dispersion, has the same sign as r²SCAN+rVV10."}, {"quantity": "energy of the whole removal from this site by that reagent", "definition": "[the starting surface] + 4 Ga(NMe₂)₃ → [the surface without its Hf atom and 4 F] + Hf(NMe₂)₄ + 4 GaF(NMe₂)₂", "eV": {"r²SCAN+rVV10": 5.48, "HSE06-D3(BJ)": 5.0, "rev-vdW-DF2": 4.48, "RPBE": 2.37, "ωB97M-V": 5.61}, "agreement": "The 4 methods with dispersion agree on the sign, and span 1.13 eV, or 21% of r²SCAN+rVV10's value. RPBE, without dispersion, has the same sign as r²SCAN+rVV10."}], "notes": ["In the search for the surface with 3 NMe₂ on its Hf atom and 3 F fewer, the learned potential met a form 0.64 eV below the given one, in which a ligand was no longer bonded to the reacting atom, and which DFT didn't calculate. That form was passed over, so the state may be metastable.", "With 3 NMe₂, the Hf atom has moved 2.7 Å from its site, and is already partly removed.", "With 4 NMe₂, the Hf atom has moved 2.7 Å from its site, and is already partly removed."], "states": {"about": "All of these are r²SCAN+rVV10's, unless a key names another method. An atom's number is its place in the cell, and a bonded neighbour is any atom within about 1.3 times the sum of the covalent radii. A slab's gap and edges are those of the whole thin slab at its k-points, surface states and underside included, so they aren't the material's own. Where a molecule has no bound empty level, its LUMO is a state of its box. The dipole is the whole cell's, and is positive where its positive end is on top. Numbers differ from state to state. Positions are those of the reacting atom, its ligands and their bonded neighbours, or of the atoms around a vacancy, with the vacuum along +z.", "each": [{"state": "the starting surface", "formula": "Hf₃₂F₁₂₈", "bonded_neighbours_Å": {"Hf30": "F148 1.87, F128 2.01, F134 2.02, F117 2.02, F139 2.04, F109 2.11"}, "bonds_that_tie_it_to_the_surface_Å": {"Hf30": [2.01, 2.02, 2.02, 2.04, 2.11]}, "bader_charges_e": {"Hf30": 2.91}, "gap_eV": {"r²SCAN+rVV10": 6.05, "HSE06-D3(BJ)": 7.61}, "band_edges_from_the_vacuum_eV": {"r²SCAN+rVV10": {"highest_filled": -10.83, "lowest_empty": -4.78}, "HSE06-D3(BJ)": {"highest_filled": -11.99, "lowest_empty": -4.38}}, "dipole_e_Å": 0.0, "positions_Å": "Hf30 4.20 6.51 17.83; F109 5.38 6.00 16.17; F117 4.10 4.52 18.15; F128 5.95 7.34 18.35; F134 3.69 8.34 17.14; F139 2.76 6.08 16.46; F148 3.32 6.80 19.46"}, {"state": "the surface with 3 NMe₂ on its Hf atom and 3 F fewer", "formula": "Hf₃₂C₆H₁₈N₃F₁₂₅", "other_starts_relaxed_by_dft_lie_higher_by_eV": [0.3, 0.57, 1.14, 1.19], "bonded_neighbours_Å": {"Hf30": "F145 1.90, F140 2.16, F132 2.22, N158 2.00, N176 2.24, N167 2.29"}, "bonds_that_tie_it_to_the_surface_Å": {"Hf30": [2.16, 2.22]}, "ligands'_bonds_to_metal_atoms_Å": ["NMe₂: N158–Hf30 2.00", "NMe₂: N167–Hf29 2.19, N167–Hf30 2.29", "NMe₂: N176–Hf21 2.26, N176–Hf30 2.24"], "rise_from_its_starting_place_Å": 1.73, "bader_charges_e": {"Hf30": 2.62, "N158": -1.26, "N167": -1.31, "N176": -1.28, "sum over the ligands": -1.52}, "gap_eV": {"r²SCAN+rVV10": 2.39, "HSE06-D3(BJ)": 3.42}, "dipole_e_Å": 0.97}, {"state": "the surface with 4 NMe₂ on its Hf atom and 4 F fewer", "formula": "Hf₃₂C₈H₂₄N₄F₁₂₄", "other_starts_relaxed_by_dft_lie_higher_by_eV": [0.0, 1.1], "bonded_neighbours_Å": {"Hf30": "N157 2.01, N166 2.02, N184 2.27, N175 2.33, F132 2.22, F140 2.25"}, "bonds_that_tie_it_to_the_surface_Å": {"Hf30": [2.22, 2.25]}, "ligands'_bonds_to_metal_atoms_Å": ["NMe₂: N157–Hf30 2.01", "NMe₂: N166–Hf30 2.02", "NMe₂: N175–Hf29 2.18, N175–Hf30 2.33", "NMe₂: N184–Hf21 2.26, N184–Hf30 2.27"], "rise_from_its_starting_place_Å": 1.77, "bader_charges_e": {"Hf30": 2.53, "N157": -1.26, "N166": -1.26, "N175": -1.3, "N184": -1.28, "sum over the ligands": -2.09}, "gap_eV": {"r²SCAN+rVV10": 2.03, "HSE06-D3(BJ)": 3.06}, "band_edges_from_the_vacuum_eV": {"r²SCAN+rVV10": {"highest_filled": -5.52, "lowest_empty": -3.49}, "HSE06-D3(BJ)": {"highest_filled": -6.14, "lowest_empty": -3.08}}, "dipole_e_Å": 1.08, "positions_Å": "Hf21 7.39 8.63 17.92; Hf29 2.56 10.23 17.03; Hf30 4.24 8.57 19.61; F132 3.55 8.52 17.50; F140 5.79 9.77 18.51; N157 3.00 7.15 20.31; C158 3.17 6.34 21.51; C159 1.78 6.75 19.61; H160 4.10 6.60 22.03; H161 3.21 5.28 21.25; H162 2.34 6.49 22.21; H163 1.72 7.23 18.63; H164 0.89 7.01 20.18; H165 1.77 5.67 19.44; N166 5.04 9.28 21.32; C167 6.26 10.06 21.51; C168 4.29 9.26 22.57; H169 6.83 10.15 20.59; H170 6.90 9.60 22.26; H171 6.02 11.07 21.85; H172 3.34 8.74 22.46; H173 4.09 10.28 22.92; H174 4.86 8.75 23.37; N175 2.79 10.34 19.20; C176 3.44 11.56 19.76; C177 1.53 10.14 19.98; H178 3.65 11.40 20.82; H179 2.79 12.42 19.66; H180 4.39 11.76 19.26; H181 1.77 10.08 21.04; H182 1.02 9.23 19.68; H183 0.86 10.99 19.83; N184 5.88 7.20 18.82; C185 5.20 6.26 17.90; C186 6.41 6.38 19.93; H187 4.91 6.74 16.96; H188 4.28 5.88 18.36; H189 5.84 5.40 17.71; H190 6.77 7.00 20.74; H191 7.23 5.74 19.59; H192 5.62 5.72 20.31"}, {"state": "HNMe₂", "formula": "C₂H₇N", "bonded_neighbours_Å": {"H1": "N2 1.01"}, "bader_charges_e": {"H1": 0.34, "N2": -1.03}}, {"state": "HF", "formula": "HF", "bonded_neighbours_Å": {"H1": "F2 0.92"}, "bader_charges_e": {"H1": 0.72, "F2": -0.72}}, {"state": "the surface without its Hf atom and 4 F", "formula": "Hf₃₁F₁₂₄", "other_starts_relaxed_by_dft_lie_higher_by_eV": [0.05, 0.13, 0.31], "bonded_neighbours_Å": {"F136": "Hf30 1.91", "F115": "Hf24 1.88", "Hf21": "F126 1.88, F138 1.89, F108 2.01, F109 2.11, F125 2.13, F112 2.14", "Hf24": "F115 1.88, F140 1.89, F141 2.03, F116 2.07, F121 2.11, F130 2.13", "Hf29": "F143 1.86, F129 2.03, F123 2.05, F128 2.06, F127 2.06, F137 2.08", "Hf22": "F52 2.02, F50 2.03, F112 2.04, F53 2.04, F45 2.08, F118 2.08, F111 2.09", "F126": "Hf21 1.88", "Hf25": "F139 1.88, F131 1.91, F122 2.13, F141 2.14, F117 2.15, F114 2.16, F108 2.20"}, "gap_eV": {"r²SCAN+rVV10": 5.8, "HSE06-D3(BJ)": 7.39}, "dipole_e_Å": -0.1, "positions_Å": "Hf21 -1.84 -3.47 17.81; Hf22 -2.16 -6.42 15.01; Hf24 2.93 2.53 17.92; Hf25 -0.41 0.39 17.89; Hf29 2.57 10.26 16.90; F115 2.97 4.06 19.01; F126 -1.27 -4.56 19.22; F136 2.88 6.15 16.21"}, {"state": "Hf(NMe₂)₄", "formula": "HfC₈H₂₄N₄", "bonded_neighbours_Å": {"Hf1": "N29 2.03, N11 2.03, N20 2.03, N2 2.03"}, "bader_charges_e": {"Hf1": 2.4, "N2": -1.27, "N11": -1.27, "N20": -1.27, "N29": -1.27}, "homo_lumo_gap_eV": {"r²SCAN+rVV10": 4.46, "HSE06-D3(BJ)": 4.8}, "positions_Å": "Hf1 9.56 9.47 10.05; N2 10.56 7.93 9.18; C3 10.69 7.58 7.78; C4 11.19 6.97 10.05; H5 10.24 6.60 7.56; H6 11.75 7.52 7.48; H7 10.20 8.32 7.15; H8 10.77 5.96 9.92; H9 11.06 7.25 11.10; H10 12.28 6.90 9.86; N11 8.38 8.76 11.55; C12 8.25 9.18 12.92; C13 7.56 7.60 11.25; H14 8.55 8.39 13.62; H15 7.21 9.45 13.17; H16 8.88 10.05 13.12; H17 7.82 6.74 11.89; H18 7.69 7.29 10.21; H19 6.49 7.81 11.41; N20 10.90 10.79 10.82; C21 10.40 12.10 11.22; C22 12.33 10.69 10.99; H23 9.31 12.16 11.06; H24 10.86 12.91 10.64; H25 10.59 12.30 12.28; H26 12.63 10.84 12.04; H27 12.87 11.44 10.39; H28 12.68 9.70 10.68; N29 8.40 10.40 8.66; C30 6.96 10.43 8.51; C31 9.07 11.23 7.68; H32 6.65 10.08 7.52; H33 6.56 11.45 8.63; H34 6.48 9.80 9.27; H35 8.75 12.29 7.75; H36 8.86 10.90 6.65; H37 10.15 11.21 7.83"}, {"state": "HfF₄", "formula": "HfF₄", "bonded_neighbours_Å": {"Hf1": "F5 1.89, F2 1.89, F4 1.89, F3 1.89"}, "bader_charges_e": {"Hf1": 2.78, "F5": -0.69}}, {"state": "Ga(NMe₂)₃", "formula": "GaC₆H₁₈N₃", "bonded_neighbours_Å": {"Ga1": "N11 1.81, N20 1.81, N2 1.81"}, "bader_charges_e": {"Ga1": 1.65, "N20": -1.27}}, {"state": "GaF(NMe₂)₂", "formula": "GaC₄H₁₂N₂F", "bonded_neighbours_Å": {"Ga1": "F2 1.76, N3 1.79, N12 1.79"}, "bader_charges_e": {"Ga1": 1.75, "F2": -0.75, "N12": -1.28}}]}, "run_times": ["r²SCAN+rVV10 relaxation in our DFT code, with the learned potential PET-MAD choosing the steps, 17 runs (155 to 192 atoms): 59 to 644 s each on 16 vCPUs (AMD EPYC, AMD EPYC 9755, Intel Xeon).", "r²SCAN+rVV10 single point in our DFT code, with a search for lower electronic states, 17 runs (155 to 192 atoms): 144 to 975 s each on 16 vCPUs (AMD EPYC, AMD EPYC 9755, Intel Xeon, Intel Xeon 6975P-C, Intel Xeon Platinum 8259CL).", "search for low forms with the learned potential PET-MAD and D3(BJ), 9 runs (155 to 192 atoms): 1,663 to 7,213 s each on 16 vCPUs (AMD EPYC, Intel Xeon).", "search for low forms with the learned potential PET-MAD and D3(BJ), 3 runs (155 to 160 atoms): 2,916 to 3,122 s each on 32 vCPUs (AMD EPYC).", "rev-vdW-DF2 single point in our DFT code, with a search for lower electronic states, 5 runs (155 to 192 atoms): 68 to 258 s each on 16 vCPUs (AMD EPYC, AMD EPYC 9755).", "RPBE single point in our DFT code, with a search for lower electronic states, 5 runs (155 to 192 atoms): 55 to 566 s each on 16 vCPUs (AMD EPYC, AMD EPYC 9755, Intel Xeon).", "HSE06-D3(BJ) single point in our DFT code, with a search for lower electronic states, 2 runs (155 to 160 atoms): 26 to 29 s each on one H200.", "ωB97M-V single point in our DFT code, with a search for lower electronic states, 2 runs (155 to 160 atoms): 72 to 75 s each on one H200.", "HSE06-D3(BJ) single point in our DFT code, with a search for lower electronic states, 2 runs (155 to 184 atoms): 26 to 30 s each on one H100.", "ωB97M-V single point in our DFT code, with a search for lower electronic states, 2 runs (155 to 184 atoms): 77 to 81 s each on one H100.", "HSE06-D3(BJ) single point in our DFT code, with a search for lower electronic states (192 atoms): 1,350 s on 16 vCPUs (Intel Xeon).", "a run of our DFT code that needed more memory (192 atoms): 4,247 s on 16 vCPUs (Intel Xeon).", "ωB97M-V single point in our DFT code, with a search for lower electronic states (192 atoms): 4,217 s on 32 vCPUs (AMD EPYC 9755).", "search for a molecule's low forms with the learned potential OrbMol-v2, 6 runs (2 to 37 atoms): 16 to 178 s each on 8 vCPUs (AMD EPYC, Intel Xeon).", "r²SCAN+rVV10 relaxation of a molecule in our DFT code, with the learned potential OrbMol-v2 choosing the steps, 6 runs (2 to 37 atoms): 12 to 117 s each on 16 vCPUs (AMD EPYC, Intel Xeon).", "r²SCAN+rVV10 single point of a molecule in our DFT code, with a search for lower electronic states, 3 runs (2 to 10 atoms): 32 to 57 s each on 8 vCPUs (AMD EPYC).", "rev-vdW-DF2 single point of a molecule in our DFT code, with a search for lower electronic states, 3 runs (2 to 10 atoms): 18 to 26 s each on 8 vCPUs (AMD EPYC).", "RPBE single point of a molecule in our DFT code, with a search for lower electronic states, 3 runs (2 to 10 atoms): 9 to 13 s each on 8 vCPUs (AMD EPYC).", "HSE06-D3(BJ) single point of a molecule in our DFT code, with a search for lower electronic states, 2 runs (2 to 10 atoms): 19 to 29 s each on 8 vCPUs (AMD EPYC).", "ωB97M-V single point of a molecule in our DFT code, with a search for lower electronic states, 2 runs (2 to 10 atoms): 66 to 83 s each on 8 vCPUs (AMD EPYC).", "r²SCAN+rVV10 single point of a molecule in our DFT code, with a search for lower electronic states, 3 runs (20 to 37 atoms): 36 to 204 s each on 16 vCPUs (AMD EPYC, Intel Xeon).", "rev-vdW-DF2 single point of a molecule in our DFT code, with a search for lower electronic states, 3 runs (20 to 37 atoms): 24 to 90 s each on 16 vCPUs (AMD EPYC, Intel Xeon).", "RPBE single point of a molecule in our DFT code, with a search for lower electronic states, 3 runs (20 to 37 atoms): 15 to 30 s each on 16 vCPUs (AMD EPYC).", "HSE06-D3(BJ) single point of a molecule in our DFT code, with a search for lower electronic states, 4 runs (5 to 37 atoms): 11 to 15 s each on one H200.", "ωB97M-V single point of a molecule in our DFT code, with a search for lower electronic states, 3 runs (20 to 37 atoms): 17 to 39 s each on one H200.", "ωB97M-V single point of a molecule in our DFT code, with a search for lower electronic states (5 atoms): 17 s on one H100.", "r²SCAN+rVV10 single point of the bulk crystal in our DFT code, with a search for lower electronic states (30 atoms): 32 s on 16 vCPUs (AMD EPYC).", "rev-vdW-DF2 single point of the bulk crystal in our DFT code, with a search for lower electronic states (30 atoms): 13 s on 16 vCPUs (AMD EPYC).", "RPBE single point of the bulk crystal in our DFT code, with a search for lower electronic states (30 atoms): 12 s on 16 vCPUs (AMD EPYC).", "HSE06-D3(BJ) single point of the bulk crystal in our DFT code, with a search for lower electronic states (30 atoms): 26 s on one H200.", "ωB97M-V single point of the bulk crystal in our DFT code, with a search for lower electronic states (30 atoms): 43 s on one H200."]}